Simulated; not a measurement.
{"film": "hydrogenated amorphous silicon nitride (SiN:H) with 20% H", "gas": "H₂O", "method": "Plane-wave PAW DFT in VASP 6.6.1, at Γ, in fixed periodic cells with one neutral molecule or atom of the gas. The learned potential PET-MAD-S 1.6, with D3, proposed the sites and paths, and chose the optimiser's steps. Any structure here was then relaxed on r²SCAN+rVV10's own forces, with a cutoff of 400 eV and VASP's standard PAW datasets for most non-metals. Those settings also gave the vibrations, and leave multiple bonds such as N₂'s about 1% too long. Energies are single points at those structures, with more accurate datasets and a cutoff of 600 eV, in r²SCAN+rVV10, rev-vdW-DF2, PBE0-D3(BJ) and r²SCAN. The last lacks long-range dispersion, and any of them may prefer another site or path than the first's. Spin is assumed to be absent. Energies have no zero-point or thermal term, unless they say so.", "cells": "The film is modelled by 5 periodic cells, with no surface, which were chosen from 12 for a low energy and a wide gap. Each was built from chosen groups, with no dangling bond, by Wooten, Winer and Weaire's bond switching on our own rough springs, at a chosen 2.5 g/cm³, so its chemistry is assumed, and a deposited film has more defects. The learned potential PET-MAD-S 1.6 then relaxed each, with or without a brief anneal, and kept whichever of 40 or more local disturbances lowered it, and r²SCAN+rVV10 relaxed it to zero stress. Relaxing them left one twofold N, in the fourth. This case tried 5 of them, with their atoms relaxed again in VASP.", "check_against_measurements": "This case has no verdict of its own. r²SCAN+rVV10's medians, with zero-point energy, were compared with measurements by marks that were set beforehand. Plain, melt-quenched amorphous SiO₂ passes, against silica glass. For He, Ne, H₂, O₂, Ar and N₂ the barriers to diffusion are off by 0.11 eV (14%) on average, and the permeabilities, at 200 to 1,000 °C, by a factor of 5. With Kr too, the permeabilities' activation energies are off by 0.16 eV (19%). Ar's barriers are too high, and O₂'s and N₂'s too low. SiO₂ of ordinary density that was built by bond switching is too open: its permeabilities are about 30 times too high, and their activation energies just miss their mark of 25%. A looser set of four barriers to diffusion, whose real films may differ from these cells, is off by 44%, and misses its mark of 35%. He's in amorphous ZrSiO₄ is within 1%, and water's is too low by under 10% in SiO₂ and by about a quarter in porous SiCOH, but H₂'s in hydrogenated carbon is six times too high. Against membranes that probably have pores or defects, with no mark, the activation energies of He and H₂ in SiC:H are six to eight times too high, and in the most methylated SiCOH, He's is about 20% too high and CO₂'s a third of the measured one. So a deposited film may pass a gas far more easily than these cells do.", "known_errors": "These are of the barrier to permeation in r²SCAN+rVV10, with percentages of the values' mean size. A case's cells scatter by 0.42 eV (37%) on average, as a standard deviation, so a median of five is itself rough. In cells of 22 films, nearly all of light elements, eight k-points or single points in a second code (our DFT code) each moved it by under 0.01 eV (under 1%) on average. Relaxing at the final settings moved it by 0.02 eV (1%), mostly through one cell that fell by a fifth. In the learned potential, eight copies of the cell with one molecule lowered it by 0.04 eV (3%) on average, and by up to 0.12 eV, in the 20 that converged. A harder search from another seed gave the same value, to 0.03 eV, in 24 of 28 cells, a lower one in two, a higher one in one, and no path in one. ", "film_alone": {"atoms_in_a_cell": {"Si": 44, "N": 62, "H": 26}, "density_g_per_cm3": 2.52, "median_gap_at_Γ_eV": {"r²SCAN+rVV10": 4.0, "rev-vdW-DF2": 3.49, "PBE0-D3(BJ)": 5.73, "r²SCAN": 4.16}}, "definitions": "A cell's path is the lowest that was found on which the gas can go on without end, in any one direction, through the periodic film. A window is a narrow place between two voids, and a top is a maximum of the energy along a path. The barrier to permeation is the highest top's energy minus the free gas's, and is negative where the whole path lies below that. The barrier to diffusion is that top's energy minus the cell's lowest site's, for a gas that has come to equilibrium among the sites. The gas has to stay whole, with no new covalent bond, though it may bind to a metal's ion, and H₂O, NH₃, HF and H₂ to any cation. Nothing here includes pinholes, cracks, grain boundaries, pores wider than a cell or transport after a reaction, any of which can carry far more in a real film. The potential searched the windows, dropping any hop in which the gas reacts, and it alone shows that a path joins up. DFT converged those of its tops that could be the highest, and their rivals, and then relaxed to both sides of the highest. A ring is a loop of the film's bonds at that top. The gas is followed in straight lines from the top to the minima on both sides, and may cross the smallest ring well before or after the top, which counts only if that ring is still whole. A larger ring is also named if one was found around the gas at the top. A top's lowest vibration is taken for the one along the path, and is left out. The gas's vibrations are harmonic, with the film held. One whose force constant is negative or under 0.05 eV/Å² is listed as soft, and is raised to that wherever it's used. The film's strain energy is that of its atoms as they stand, with the gas taken away, minus the relaxed film's. Two of the film's atoms count as bonded up to 0.33 Å beyond their covalent radii's sum, but not a metal to a metal, Si or Ge, nor two cations that only share an edge. A bond is listed as broken or made only if their distance also changes by more than 0.5 Å.", "cells_with_a_value": 4, "doubts": ["Some of these results are doubtful; see the notes after them."], "median_barrier_to_permeation_eV": {"r²SCAN+rVV10": 1.28, "rev-vdW-DF2": 1.38, "PBE0-D3(BJ)": 1.28, "r²SCAN": 1.5}, "methods_with_dispersion_agree_on_that": {"on_the_sign": true, "spread_eV": 0.1, "as_a_percent_of_r²SCAN+rVV10's": 8}, "median_barrier_to_diffusion_eV": {"r²SCAN+rVV10": 2.03, "rev-vdW-DF2": 2.02, "PBE0-D3(BJ)": 1.99, "r²SCAN": 2.03}, "r²SCAN+rVV10's_medians_with_the_gas's_zero-point_energy_eV": {"permeation": 1.38, "diffusion": 2.03}, "rough_permeability": {"about": "By transition-state theory at each cell's highest top alone: (kT/h) × (q_top/q_gas) × exp(−E/kT) × L²/(3V) ÷ RT. E is the barrier to permeation with no zero-point energy, L the path's repeat and V the cell's volume. q_top is the partition function of the gas's vibrations there, less the lowest, and q_gas the free ideal gas's in a unit volume, both from the bottoms of their wells. Every method takes r²SCAN+rVV10's vibrations. For a dilute gas, the flux through a film is this times the difference in pressure, divided by the thickness. It leaves out other paths and tops, tunnelling, the film's own motion and any change in the film on heating. It's therefore uncertain by a power of ten at best, and by many where the barrier is high, the film is cold or the cells differ. At 25 °C the median cell's lowest site would be half full at about 1e1 Pa, above which the gas isn't dilute and this may not hold.", "median_log10_of_mol_per_m_s_Pa": {"25 °C": {"r²SCAN+rVV10": -38.5, "rev-vdW-DF2": -40.2, "PBE0-D3(BJ)": -38.5, "r²SCAN": -42.3}, "200 °C": {"r²SCAN+rVV10": -30.1, "rev-vdW-DF2": -31.2, "PBE0-D3(BJ)": -30.1, "r²SCAN": -32.5}, "400 °C": {"r²SCAN+rVV10": -25.8, "rev-vdW-DF2": -26.6, "PBE0-D3(BJ)": -25.8, "r²SCAN": -27.5}}, "r²SCAN+rVV10's_in_each_cell": {"25 °C": [-33.0, -44.0, -62.1, -21.5], "200 °C": [-26.8, -33.4, -45.1, -19.5], "400 °C": [-23.6, -28.0, -36.4, -18.5]}}, "by_cell": {"cell 1": {"search": "The potential tried 71 windows and relaxed 32 hops among 67 sites, in 26,354 force calls. The path repeats after 11.0 Å. DFT was run at 1 of its 12 tops, and at 0 of rival paths.", "highest_top": {"energy_above_the_free_gas_eV": {"r²SCAN+rVV10": 0.93, "rev-vdW-DF2": 1.08, "PBE0-D3(BJ)": 0.89, "r²SCAN": 1.15}, "r²SCAN+rVV10": {"it_is": "a converged saddle", "zero-point_energy_above_the_free_gas's_eV": 0.11, "gas's_wavenumbers_per_cm": [280, 430, 500, 690, 940, 1660, 2990, 3670], "gas's_bonds_Å": [0.971, 0.999], "nearest_contacts_Å": "H···N 1.49, H···H 1.78, H···H 1.88, O···H 1.92, H···N 2.05, O···H 2.11", "gas's_Bader_charge": -0.09, "from_its_centre_to_the_untouched_film's_nearest_atom_Å": 1.4, "film's_largest_move_Å": "H 1.55", "film's_strain_energy_eV": 0.72, "film's_bonds_changed": "none", "gas's_atoms_from_its_centre_Å": "O 0.00 0.06 0.04; H -0.53 -0.75 0.17; H 0.49 -0.13 -0.81", "film's_atoms_within_4_Å_of_that_centre": "H 1.21 0.70 1.39; H -0.96 0.70 1.80; H -1.31 0.77 -1.71; N 1.59 -0.34 -1.79; H -0.67 -1.52 1.77; H 1.70 0.65 -2.01; N -2.57 -0.89 0.10; N 1.37 0.35 2.33; Si -2.34 0.34 1.49; Si -2.46 -0.09 -1.47; Si 0.34 -0.97 2.69; Si 2.81 -0.98 -0.75; N 2.24 -2.37 0.08; H -1.93 2.65 -1.15; N 3.47 0.25 0.22; N -3.04 1.79 0.85; H -0.29 3.51 1.07; Si 1.56 -1.21 -3.27; H 2.81 2.62 -0.66; N -2.52 -1.22 -2.74; N 1.44 -2.30 2.91"}}, "barrier_to_diffusion_eV": {"r²SCAN+rVV10": 1.75, "rev-vdW-DF2": 1.81, "PBE0-D3(BJ)": 1.66, "r²SCAN": 1.73}, "the_step_across_that_top_in_r²SCAN+rVV10": {"gas's_move_Å": 3.5, "film's_largest_move_Å": 0.9, "smallest_ring_found_that_the_gas_passes_through": "Si₈N₈", "larger_ring_found_around_the_gas_at_the_top": "Si₉N₉", "top_above_the_minima_on_its_two_sides,_at_the_relaxations'_settings_eV": [1.23, 0.74]}}, "cell 2": {"search": "The potential tried 71 windows and relaxed 9 hops among 70 sites, in 18,919 force calls. The path repeats after 15.5 Å. DFT was run at 2 of its 10 tops, and at 0 of rival paths.", "highest_top": {"energy_above_the_free_gas_eV": {"r²SCAN+rVV10": 1.63, "rev-vdW-DF2": 1.68, "PBE0-D3(BJ)": 1.67, "r²SCAN": 1.86}, "r²SCAN+rVV10": {"it_is": "a converged saddle", "zero-point_energy_above_the_free_gas's_eV": 0.09, "gas's_wavenumbers_per_cm": [210, 300, 350, 700, 750, 1560, 3400, 3510], "gas's_bonds_Å": [0.982, 0.986], "nearest_contacts_Å": "H···H 1.40, H···H 1.63, O···H 2.11, O···Si 2.20, H···H 2.24, H···H 2.27", "gas's_Bader_charge": -0.04, "from_its_centre_to_the_untouched_film's_nearest_atom_Å": 0.62, "film's_largest_move_Å": "H 1.75", "film's_strain_energy_eV": 2.06, "film's_bonds_changed": "none", "gas's_atoms_from_its_centre_Å": "O -0.05 -0.04 -0.01; H 0.21 0.79 -0.46; H 0.62 -0.16 0.69", "film's_atoms_within_4_Å_of_that_centre": "H -0.42 2.08 0.32; H -1.62 -0.63 -1.31; Si -1.48 1.25 1.04; H 1.63 0.45 1.46; H 1.80 -1.00 -1.05; H -0.63 -1.94 1.21; N -2.00 -1.53 -1.07; Si -1.09 -2.52 -0.04; N -2.41 -0.03 1.88; N 0.27 -2.94 -0.96; N -2.60 1.80 -0.31; H 0.72 0.13 -3.13; N -0.78 1.85 2.53; N 2.53 -1.08 -1.76; N -0.03 -0.74 3.45; H -0.23 2.68 2.33; Si 2.20 0.21 -2.96; Si 2.55 0.85 2.54; N -0.80 3.20 -1.84; H 3.42 1.63 0.67; Si -1.82 -1.10 3.23; H -1.14 2.63 -2.61; Si 0.00 0.99 3.80; H 2.74 2.30 -1.76"}}, "barrier_to_diffusion_eV": {"r²SCAN+rVV10": 2.32, "rev-vdW-DF2": 2.23, "PBE0-D3(BJ)": 2.32, "r²SCAN": 2.33}, "the_step_across_that_top_in_r²SCAN+rVV10": {"gas's_move_Å": 2.8, "film's_largest_move_Å": 1.8, "smallest_ring_found_that_the_gas_passes_through": "Si₁₀N₁₀", "top_above_the_minima_on_its_two_sides,_at_the_relaxations'_settings_eV": [0.1, 2.33]}}, "cell 4": {"search": "The potential tried 72 windows and relaxed 11 hops among 50 sites, in 22,236 force calls. The path repeats after 11.2 Å. DFT was run at 1 of its 5 tops, and at 4 of rival paths.", "highest_top": {"energy_above_the_free_gas_eV": {"r²SCAN+rVV10": 2.64, "rev-vdW-DF2": 2.74, "PBE0-D3(BJ)": 2.57, "r²SCAN": 2.85}, "r²SCAN+rVV10": {"it_is": "a converged saddle", "zero-point_energy_above_the_free_gas's_eV": 0.13, "gas's_wavenumbers_per_cm": [290, 380, 440, 720, 790, 1600, 3520, 3690], "gas's_bonds_Å": [0.973, 0.979], "nearest_contacts_Å": "H···H 1.76, H···H 1.90, O···H 2.05, O···Si 2.19, H···Si 2.31, H···N 2.34", "gas's_Bader_charge": -0.03, "from_its_centre_to_the_untouched_film's_nearest_atom_Å": 0.76, "film's_largest_move_Å": "H 1.56", "film's_strain_energy_eV": 2.11, "film's_bonds_changed": "none", "gas's_atoms_from_its_centre_Å": "O 0.02 0.03 0.06; H -0.58 0.40 -0.62; H 0.28 -0.83 -0.32", "film's_atoms_within_4_Å_of_that_centre": "H -1.69 -1.11 -0.27; H 1.94 -0.02 0.77; Si -1.46 -1.09 1.23; H -1.16 1.42 -1.93; Si 2.62 0.33 -0.44; N 0.73 2.55 -0.46; H 1.34 -0.17 2.37; N -0.14 -2.14 1.71; N -1.88 2.15 0.25; Si -0.91 2.64 -1.08; N -1.79 0.19 2.40; N 2.18 0.65 -2.05; Si 1.47 -1.63 2.27; Si -1.71 1.85 1.92; Si 1.03 2.94 1.27; Si 1.66 2.26 -1.92; H 1.28 -3.25 -0.26; N -0.28 2.61 2.48; H 0.08 1.64 -3.41; N -3.04 -1.80 1.39; N 2.77 -2.28 1.24; H -3.43 -0.30 -1.72; N 3.53 1.71 0.03; N 3.74 -0.89 -0.89; N 2.39 2.25 2.19"}}, "barrier_to_diffusion_eV": {"r²SCAN+rVV10": 3.54, "rev-vdW-DF2": 3.6, "PBE0-D3(BJ)": 3.43, "r²SCAN": 3.55}}, "cell 5": {"search": "The potential tried 72 windows and relaxed 24 hops among 47 sites, in 25,901 force calls. The path repeats after 11.3 Å. DFT was run at 2 of its 7 tops, and at 2 of rival paths.", "highest_top": {"energy_above_the_free_gas_eV": {"r²SCAN+rVV10": 0.25, "rev-vdW-DF2": 0.5, "PBE0-D3(BJ)": 0.22, "r²SCAN": 0.44}, "r²SCAN+rVV10": {"zero-point_energy_above_the_free_gas's_eV": 0.11, "gas's_wavenumbers_per_cm": [280, 360, 550, 700, 930, 1600, 3190, 3440], "gas's_bonds_Å": [0.98, 0.992], "nearest_contacts_Å": "H···H 1.36, H···N 1.69, O···H 1.69, H···H 1.84, O···H 2.07, H···Si 2.25", "gas's_Bader_charge": -0.06, "from_its_centre_to_the_untouched_film's_nearest_atom_Å": 1.7, "film's_largest_move_Å": "H 1.01", "film's_strain_energy_eV": 0.56, "film's_bonds_changed": "none", "gas's_atoms_from_its_centre_Å": "O 0.02 0.02 -0.06; H 0.48 -0.62 0.55; H -0.84 0.23 0.36", "film's_atoms_within_4_Å_of_that_centre": "H -0.42 -1.28 -1.03; H 1.11 1.35 1.10; H -2.07 0.79 0.51; H 0.26 2.30 -0.26; H 1.84 -1.70 -0.05; N 1.80 -1.58 0.96; N -0.32 -2.05 -1.71; N -0.41 2.74 0.38; N 1.94 1.18 1.67; Si -1.92 2.17 -0.04; H 1.18 1.48 -2.23; Si 2.82 -0.23 1.29; H 2.41 1.94 -0.70; N -2.18 2.01 -1.76; N 0.71 2.24 -2.71; Si -0.38 -1.38 -3.36; Si 0.02 -3.64 -1.08; Si -0.92 1.97 -3.16; N -1.16 0.25 -3.70; N 3.91 -0.06 -0.05; Si 1.76 -3.23 1.54"}}, "barrier_to_diffusion_eV": {"r²SCAN+rVV10": 0.97, "rev-vdW-DF2": 1.15, "PBE0-D3(BJ)": 0.88, "r²SCAN": 0.94}, "the_step_across_that_top_in_r²SCAN+rVV10": {"gas's_move_Å": 4.4, "film's_largest_move_Å": 0.4, "smallest_ring_found_that_the_gas_passes_through": "Si₉N₉", "top_above_the_minima_on_its_two_sides,_at_the_relaxations'_settings_eV": [0.94, 0.57]}}}, "notes_on_the_results": {"doubts": ["The gas broke up or bonded to the film in 169 of the learned potential's 1046 relaxations to a site, and in r²SCAN+rVV10's runs at 5 of 36 sites and tops. Those runs are left out. Many starts force it into tight places, so that share isn't a likelihood. Such a reaction could hold it more tightly, or carry it through in another form. A path also has to go round any hop in which it reacts, which can make the barrier far higher.", "There is no value in cell 3. r²SCAN+rVV10 was run at 5 of the proposed tops, which left no path whose highest top it had converged. The gas reacted at 3.", "A cell with no path may be one of the higher ones, which would leave the medians too low.", "In r²SCAN+rVV10 the gas reacts with the film on its way down from cell 4's highest top. That top is still counted, but the gas wouldn't stay whole on that path."]}, "run_times": ["r²SCAN+rVV10 relaxation and vibrations of the free gas, in VASP (3 atoms): 507 s on 16 vCPUs (Intel Xeon).", "single points in r²SCAN+rVV10, then rev-vdW-DF2, then r²SCAN, then PBE0-D3(BJ), in VASP, 15 runs (3 to 135 atoms): 158 to 2,034 s each on 16 vCPUs (AMD EPYC, Intel Xeon).", "r²SCAN+rVV10 relaxation of the film alone, in VASP, 6 runs (132 atoms): 137 to 604 s each on 16 vCPUs (AMD EPYC, Intel Xeon).", "the search for sites and paths with the learned potential PET-MAD-S 1.6, 5 runs (135 atoms): 3,458 to 5,391 s each on 16 vCPUs (AMD EPYC).", "r²SCAN+rVV10 relaxation of the gas at a site, in VASP, 19 runs (135 atoms): 116 to 594 s each on 16 vCPUs (AMD EPYC, Intel Xeon).", "r²SCAN+rVV10 search for the saddle at a top, in VASP, 17 runs (135 atoms): 304 to 1,831 s each on 16 vCPUs (AMD EPYC, Intel Xeon).", "r²SCAN+rVV10 relaxations from both sides of the highest top, in VASP, 4 runs (135 atoms): 1,502 to 1,864 s each on 16 vCPUs (AMD EPYC, Intel Xeon).", "single points in r²SCAN+rVV10, in VASP, 9 runs (132 atoms): 190 to 340 s each on 16 vCPUs (AMD EPYC).", "r²SCAN+rVV10 vibrations of the gas in the held film, in VASP, 9 runs (135 atoms): 686 to 1,073 s each on 16 vCPUs (AMD EPYC)."]}